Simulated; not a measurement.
{"formula": "Ba2SiTe4", "space_group": "P2_1/m", "property": "surface energy and band edges", "of": {"face": "(0 1 0)", "termination": "Te, with Ba2SiTe2 at 1.96 Å beneath it as cut"}, "method": {"name": "r²SCAN+rVV10 on a slab, with HSE06 for the band edges that are marked so", "program": "dft", "known_error": "In our tests on ten faces, ionisation energies were on average 0.4 eV off in HSE06 and 0.8 in r²SCAN, and up to 1.1 and 1.7 too low (MgO), and seven faces' affinities 0.3 and 0.4 eV off on average, and up to 0.9 and 1.2; the surface energy is untested."}, "notes": ["The cut isn't flat, but goes round some atoms.", "The cut breaks 11.7 Ba–Te (3.51 to 3.97 Å) bonds per nm², for the two new faces together.", "The slab is bare and stoichiometric. A learned potential (PET-OMat) chose its cut and starting positions, from which r²SCAN+rVV10 relaxed it, with its middle held. A reconstruction may have been missed.", "The remaining notes are on the crystal's structure and ground state.", "The gap in r²SCAN+rVV10 is typically 20 to 30% too narrow, by our tests.", "With spin–orbit coupling a gap in r²SCAN+rVV10 is usually too narrow, so it needn't be nearer the real one than the gap without."], "caution": "The crystal's structure or ground state is in some doubt; see the notes after the results.", "structure": {"cell": {"a": 7.491, "b": 7.601, "c": 9.634, "beta": 108.84}, "sites": [["Ba", "2e", 0.2176, 0.25, 0.0497], ["Ba", "2e", 0.2785, 0.25, 0.575], ["Si", "2e", 0.7911, 0.25, 0.2077], ["Te", "2e", 0.5924, 0.25, 0.3738], ["Te", "2e", 0.6257, 0.25, 0.9354], ["Te", "4f", 0.0093, 0.5076, 0.2702]], "relaxed_in": "r²SCAN+rVV10", "starting_structure": "a calculated one from the Materials Project", "slab": {"atoms": 42, "thickness_A": 22.8, "surface_cell": {"a": 7.49, "b": 9.63, "gamma": 71.2}}}, "values": {"surface_energy_J_per_m2": 0.37, "ionisation_energy_eV": 5.23, "electron_affinity_eV": 3.82, "ionisation_energy_hse06_eV": 5.44, "electron_affinity_hse06_eV": 3.67, "gap_at_face_eV": 1.41, "tensile_surface_stress_averaged_over_directions_N_per_m": 0.0, "outer_atoms_move_out_from_slab_middle_A": {"Te": -0.07}}, "ground_state": {"method": "r²SCAN+rVV10", "program": "dft", "energy_above_hull_meV_per_atom": 3, "magnetic_order": "none"}, "notes_on_the_results": {"notes": ["The values leave out spin–orbit coupling, which takes the crystal's gap from 1.41 to 1.27 eV, and can move both band edges.", "The remaining notes are on the crystal's structure and ground state.", "Learned potentials relaxed some other structures of this formula and put them higher, and DFT didn't calculate them, so one may still be lower."]}, "run_times": {"this_property": ["The learned potential PET-OMat, first guess at the structure, which DFT may not use (14 atoms): 15 s on 4 vCPUs (AMD EPYC).", "The learned potential PET-OMat, screening and relaxations of candidate slabs, 3 runs (at most 128 atoms): from 49 s (1 face) to 6.0 min (13 faces) on 16 vCPUs (AMD EPYC), summing to 8.2 min.", "r²SCAN+rVV10 relaxation in a fixed cell, 6 runs (cell with vacuum): from 23 s (28 atoms, 6 k-points, 5 steps) to 52 s (42 atoms, 6 k-points, 5 steps) on 16 vCPUs (AMD EPYC), summing to 3.4 min.", "r²SCAN+rVV10 single point, 7 runs (cell with vacuum): from 12 s (28 atoms, 6 k-points) to 26 s (42 atoms, 9 k-points) on 16 vCPUs (AMD EPYC), summing to 2.3 min.", "r²SCAN+rVV10 single point, 5 runs: from 11 s (14 atoms, 3×3×3 k-mesh) to 32 s (28 atoms, 4 k-points, cell with vacuum) on 4 vCPUs (AMD EPYC), summing to 1.7 min.", "r²SCAN+rVV10 single point with band energies, 3 runs (42 atoms, cell with vacuum): from 60 s (6 k-points, bands at 14 k-points) to 69 s (9 k-points, bands at 16 k-points) on 16 vCPUs (AMD EPYC), summing to 3.3 min.", "r²SCAN+rVV10 single point with band energies, 2 runs (14 atoms, bands at 1 k-point): 13 s (18 k-points) and 15 s (30 k-points) on 4 vCPUs (AMD EPYC).", "HSE06 single point with band energies (14 atoms, 30 k-points, bands at 1 k-point): 24 s on 32 vCPUs (AMD EPYC).", "HSE06 single point, 3 runs (28 atoms, 4 k-points, cell with vacuum): 16 to 25 min each on 16 vCPUs (AMD EPYC), summing to 59 min.", "Together these used 21 vCPU-hours.", "These runs were for 3 cuts of its faces together."]}}